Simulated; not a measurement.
{"formula": "Fe3(PO4)2", "space_group": "P2_1/c", "property": "magnetic ground state among collinear orders", "method": {"name": "r²SCAN+U (U = 2.5 eV on Fe)", "program": "dft", "known_error": "On oxides and halides with a U in our tests, it told rightly whether a magnet has a net moment or is an antiferromagnet in 158 of 184, missed measured ordered moments by 0.3 μB on average, and gave an order to 10 of 11 that really have none. Its competing phases and elements may have used one too. Put on one zero, their energies agreed within 0.13 meV per atom in nine of ten, but about one magnetic run in fifty ended in another state."}, "notes": ["The moments are spins alone, and a site's is that within a sphere whose radius is about 0.4 of its atom's shortest bond.", "A label such as Fe1 counts that element's sites, in the structure's order.", "A real form can lie above another if it is made at high pressure or temperature. DFT can also misrank two forms, as r²SCAN puts rutile above anatase, and hcp Co above bcc.", "In our tests on oxides, the gap in r²SCAN with a U missed measured ones by 0.5 eV on average, and was about as often too wide as too narrow."], "caution": "Some of these results are doubtful; see the notes after them.", "structure": {"cell": {"a": 8.893, "b": 11.179, "c": 6.181, "beta": 99.75}, "sites": [["Fe", "4e", 0.0717, 0.1169, 0.1283], ["Fe", "4e", 0.2749, 0.0859, 0.6677], ["Fe", "4e", 0.3621, 0.6931, 0.6179], ["P", "4e", 0.0939, 0.6348, 0.891], ["P", "4e", 0.3966, 0.0877, 0.1946], ["O", "4e", 0.0561, 0.2057, 0.6079], ["O", "4e", 0.0746, 0.5617, 0.6746], ["O", "4e", 0.1317, 0.5607, 0.0982], ["O", "4e", 0.2254, 0.7235, 0.8739], ["O", "4e", 0.2747, 0.0878, 0.9832], ["O", "4e", 0.3023, 0.126, 0.3704], ["O", "4e", 0.4663, 0.5385, 0.7378], ["O", "4e", 0.479, 0.6791, 0.3257]], "relaxed_in": "r²SCAN+U (U = 2.5 eV on Fe)", "starting_structure": "a measured one from the Crystallography Open Database"}, "values": {"magnetic_order": "ferrimagnetic", "kind_of_order_is_decided_in_this_method": true, "net_moment_μB_per_formula_unit": 0.0, "site_moments_μB": {"Fe1": 3.4, "Fe2": -3.35, "Fe3": [3.4, -3.4], "O2": 0.05, "O7": [0.01, -0.04]}, "list_of_orders": [{"order": "spins opposed in none of the Fe1–Fe1 pairs at 3.21 Å, none of the Fe3–Fe3 pairs at 3.34 Å, all of the Fe2–Fe3 pairs at 3.49 Å and all of the Fe1–Fe2 pairs at 3.53 Å", "energy_meV_per_magnetic_atom": -6.3}, {"order": "the ground state's order (spins opposed in none of the Fe1–Fe1 pairs at 3.21 Å, all of the Fe3–Fe3 pairs at 3.34 Å, half of the Fe2–Fe3 pairs at 3.49 Å and all of the Fe1–Fe2 pairs at 3.53 Å)", "energy_meV_per_magnetic_atom": -6.3}, {"order": "spins opposed in none of the Fe1–Fe1 pairs at 3.21 Å, half of the Fe3–Fe3 pairs at 3.34 Å, none of the Fe2–Fe3 pairs at 3.49 Å and half of the Fe1–Fe2 pairs at 3.53 Å", "energy_meV_per_magnetic_atom": -5.8}, {"order": "spins opposed in all of the Fe1–Fe1 pairs at 3.21 Å, none of the Fe3–Fe3 pairs at 3.34 Å, all of the Fe2–Fe3 pairs at 3.49 Å and all of the Fe1–Fe2 pairs at 3.53 Å", "energy_meV_per_magnetic_atom": -5.2}, {"order": "parallel spins", "energy_meV_per_magnetic_atom": 0}]}, "ground_state": {"method": "r²SCAN+U", "program": "dft", "energy_above_hull_meV_per_atom": 15}, "notes_on_the_results": {"notes": ["By their coarse meshes of k-points, the list's energies can be several meV off.", "The crystal lies 15 meV per atom above another structure of this formula, a measured one (COD 9017503) in space group P2_1/c too but with its atoms arranged differently.", "Its opposed Fe moments are equal, as in an antiferromagnet, and it counts as ferrimagnetic only because no symmetry relates their sites. Spins are parallel out to 3.21 Å, and opposed in all of the Fe3–Fe3 pairs at 3.34 Å and in half of the Fe2–Fe3 pairs at 3.49 Å.", "This is the lowest state found from 75 collinear starts. The list's distances and energies, per Fe, are from rougher runs with fewer k-points, on the structure relaxed from parallel spins. With the full k-points, and relaxed only where that promised a gain, this state lies 6.3 meV per Fe below parallel spins. Relaxing this order promised next to no gain, so its structure is the one to which the parallel start relaxed. The list leaves out further states, from −5.7 up.", "The electrons with a U may settle in several states, and this is the lowest that a search found in this cell."]}}